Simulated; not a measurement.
{"formula": "La2Rh3AgAs4", "space_group": "P-4m2", "property": "electric field gradients and quadrupole couplings", "method": {"name": "r²SCAN", "program": "dft", "known_error": "In our tests on 74 crystals, 83 quadrupole couplings of various elements lay typically 10% from the measured ones, and within 25% four times in five, though small ones can be far off."}, "notes": ["The gradients are for atoms at rest. Vzz is the tensor's principal value of largest size. A coupling is the size of eQVzz/h, for the isotope's tabulated quadrupole moment Q (Stone, IAEA, INDC(NDS)-0833, 2021). A site's number counts its element's sites in the structure's order."], "caution": "Some of these results are doubtful; see the notes after them.", "structure": {"cell": {"a": 4.395, "c": 9.979}, "sites": [["La", "2g", 0, 0.5, 0.257], ["Rh", "1a", 0, 0, 0], ["Rh", "2g", 0, 0.5, 0.611], ["Ag", "1b", 0.5, 0.5, 0], ["As", "1c", 0.5, 0.5, 0.5], ["As", "1d", 0, 0, 0.5], ["As", "2g", 0, 0.5, 0.8571]], "relaxed_in": "r²SCAN", "starting_structure": "a calculated one from the Alexandria database"}, "values": {"sites": {"La": {"Vzz_1e21_V_per_m2": -1.42, "asymmetry": 0.84, "isotope": "139La", "quadrupole_coupling_size_MHz": 7.09, "highest_NQR_line_MHz": 1.4}, "Rh1": {"Vzz_1e21_V_per_m2": -2.07, "asymmetry": 0.0}, "Rh2": {"Vzz_1e21_V_per_m2": -3.99, "asymmetry": 0.26}, "Ag": {"Vzz_1e21_V_per_m2": 0.9, "asymmetry": 0.0}, "As1": {"Vzz_1e21_V_per_m2": -7.71, "asymmetry": 0.0, "Vzz_axis": "along c", "isotope": "75As", "quadrupole_coupling_size_MHz": 58.0, "highest_NQR_line_MHz": 29.0}, "As2": {"Vzz_1e21_V_per_m2": -8.3, "asymmetry": 0.0, "Vzz_axis": "along c", "isotope": "75As", "quadrupole_coupling_size_MHz": 62.4, "highest_NQR_line_MHz": 31.2}, "As3": {"Vzz_1e21_V_per_m2": -1.97, "asymmetry": 0.46, "Vzz_axis": "at right angles to c", "isotope": "75As", "quadrupole_coupling_size_MHz": 14.8, "highest_NQR_line_MHz": 7.65}}}, "ground_state": {"method": "r²SCAN", "program": "dft", "energy_above_hull_meV_per_atom": 57, "magnetic_order": "none"}, "notes_on_the_results": {"notes": ["By Löwdin's projections, As1's p orbital along the axis of Vzz holds 1.27 electrons, and the two across it 1.11 each on average; As2's p orbital along the axis of Vzz holds 1.27 electrons, and the two across it 1.11 each on average; As3's p orbital along the axis of Vzz holds 1.26 electrons, and the two across it 1.26 each on average. These counts move charge from anions to cations, so they compare only between sites with like neighbours, and to about 0.03 electron. In our tests an imbalance of under 0.2 electron followed the gradient poorly.", "At La, Rh1, Rh2 and Ag, a coarser mesh of k-points may change the gradient by up to a quarter, or by 0.04 × 10²¹ V/m² where it is small.", "Where the asymmetry is near 1, Vzz's sign and axis say little."]}, "run_times": {"this_property": ["r²SCAN single point with electric field gradients (10 atoms, 2,028 k-points): 36 s on 16 vCPUs (AMD EPYC).", "r²SCAN single point with electric field gradients (10 atoms, 968 k-points): 64 s on 4 vCPUs (AMD EPYC).", "r²SCAN single point (10 atoms, 486 k-points): 50 s on 4 vCPUs (AMD EPYC).", "Together these used 17 vCPU-minutes."]}}